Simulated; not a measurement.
{"formula": "C6H20BGaO", "space_group": "P-1", "property": "electric field gradients and quadrupole couplings", "method": {"name": "r²SCAN+rVV10", "program": "dft", "known_error": "In our tests on 74 crystals, 83 quadrupole couplings of various elements lay typically 10% from the measured ones, and within 25% four times in five, though small ones can be far off."}, "notes": ["The gradients are for atoms at rest. Vzz is the tensor's principal value of largest size. A coupling is the size of eQVzz/h, for the isotope's tabulated quadrupole moment Q (Stone, IAEA, INDC(NDS)-0833, 2021). A site's number counts its element's sites in the structure's order.", "Our tests had no ²H. Where water or a CH₃, NH₃ or NH₄ group turns, a measured coupling is an average, and can be far smaller.", "The remaining notes are on the crystal's structure and ground state.", "In a crystal of molecules, the gap in r²SCAN+rVV10 was typically 35 to 45% narrower than by G₀W₀ in our tests."], "caution": "Some of these results are doubtful; see the notes after them.", "structure": {"cell": {"a": 7.304, "b": 7.628, "c": 10.194, "alpha": 81.4, "beta": 74.3, "gamma": 63.16}, "sites": [["Ga", "2i", 0.2061, 0.3516, 0.2473], ["H", "2i", 0.0806, 0.5414, 0.724], ["H", "2i", 0.0337, 0.8811, 0.381], ["H", "2i", 0.0749, 0.7109, 0.0611], ["H", "2i", 0.0818, 0.1578, 0.2619], ["H", "2i", 0.115, 0.8922, 0.1234], ["H", "2i", 0.1414, 0.6841, 0.8406], ["H", "2i", 0.1591, 0.6401, 0.4466], ["H", "2i", 0.2133, 0.7122, 0.6326], ["H", "2i", 0.1905, 0.3328, 0.5049], ["H", "2i", 0.2415, 0.0025, 0.7137], ["H", "2i", 0.2615, -0.0163, 0.8837], ["H", "2i", 0.2787, 0.1851, 0.7783], ["H", "2i", 0.2403, 0.391, -0.0118], ["H", "2i", 0.364, 0.1054, 0.4281], ["H", "2i", 0.3787, 0.8428, 0.2216], ["H", "2i", 0.4041, 0.7952, 0.3924], ["H", "2i", 0.4441, 0.2969, 0.4058], ["H", "2i", 0.4115, 0.1531, 0.0353], ["H", "2i", 0.5012, 0.5974, 0.2834], ["H", "2i", 0.478, 0.3514, 0.0278], ["B", "2i", 0.0901, 0.6995, 0.7351], ["C", "2i", 0.0347, 0.7962, 0.1499], ["C", "2i", 0.1634, 0.7357, 0.3566], ["C", "2i", 0.2008, 0.0877, 0.8027], ["C", "2i", 0.3103, 0.2643, 0.4139], ["C", "2i", 0.3741, 0.7431, 0.3099], ["C", "2i", 0.3478, 0.309, 0.0551], ["O", "2i", 0.1224, 0.655, 0.2537]], "relaxed_in": "r²SCAN+rVV10", "starting_structure": "a measured one from the Crystallography Open Database"}, "values": {"sites": {"Ga": {"Vzz_1e21_V_per_m2": -26.3, "asymmetry": 0.5, "Vzz_axis": "at 90° to the line to its nearest atom, an H", "isotope": "69Ga", "quadrupole_coupling_size_MHz": 109, "highest_NQR_line_MHz": 56.7}, "H1": {"Vzz_1e21_V_per_m2": 1.45, "asymmetry": 0.44, "isotope": "2H", "quadrupole_coupling_size_MHz": 0.101, "highest_NQR_line_MHz": 0.087}, "H2": {"Vzz_1e21_V_per_m2": 2.66, "asymmetry": 0.09, "isotope": "2H", "quadrupole_coupling_size_MHz": 0.184, "highest_NQR_line_MHz": 0.142}, "H3": {"Vzz_1e21_V_per_m2": 2.67, "asymmetry": 0.08, "isotope": "2H", "quadrupole_coupling_size_MHz": 0.185, "highest_NQR_line_MHz": 0.142}, "H4": {"Vzz_1e21_V_per_m2": 1.68, "asymmetry": 0.24, "isotope": "2H", "quadrupole_coupling_size_MHz": 0.116, "highest_NQR_line_MHz": 0.094}, "H5": {"Vzz_1e21_V_per_m2": 2.67, "asymmetry": 0.09, "isotope": "2H", "quadrupole_coupling_size_MHz": 0.184, "highest_NQR_line_MHz": 0.142}, "H6": {"Vzz_1e21_V_per_m2": 1.96, "asymmetry": 0.01, "isotope": "2H", "quadrupole_coupling_size_MHz": 0.136, "highest_NQR_line_MHz": 0.102}, "H7": {"Vzz_1e21_V_per_m2": 2.74, "asymmetry": 0.08, "isotope": "2H", "quadrupole_coupling_size_MHz": 0.189, "highest_NQR_line_MHz": 0.146}, "H8": {"Vzz_1e21_V_per_m2": 1.95, "asymmetry": 0.02, "isotope": "2H", "quadrupole_coupling_size_MHz": 0.135, "highest_NQR_line_MHz": 0.102}, "H9": {"Vzz_1e21_V_per_m2": 2.91, "asymmetry": 0.04, "isotope": "2H", "quadrupole_coupling_size_MHz": 0.201, "highest_NQR_line_MHz": 0.153}, "H10": {"Vzz_1e21_V_per_m2": 2.8, "asymmetry": 0.04, "isotope": "2H", "quadrupole_coupling_size_MHz": 0.194, "highest_NQR_line_MHz": 0.147}, "H11": {"Vzz_1e21_V_per_m2": 2.82, "asymmetry": 0.03, "isotope": "2H", "quadrupole_coupling_size_MHz": 0.195, "highest_NQR_line_MHz": 0.148}, "H12": {"Vzz_1e21_V_per_m2": 2.82, "asymmetry": 0.03, "isotope": "2H", "quadrupole_coupling_size_MHz": 0.195, "highest_NQR_line_MHz": 0.147}, "H13": {"Vzz_1e21_V_per_m2": 2.87, "asymmetry": 0.04, "isotope": "2H", "quadrupole_coupling_size_MHz": 0.199, "highest_NQR_line_MHz": 0.151}, "H14": {"Vzz_1e21_V_per_m2": 2.9, "asymmetry": 0.03, "isotope": "2H", "quadrupole_coupling_size_MHz": 0.201, "highest_NQR_line_MHz": 0.152}, "H15": {"Vzz_1e21_V_per_m2": 2.81, "asymmetry": 0.04, "isotope": "2H", "quadrupole_coupling_size_MHz": 0.194, "highest_NQR_line_MHz": 0.148}, "H16": {"Vzz_1e21_V_per_m2": 2.81, "asymmetry": 0.02, "isotope": "2H", "quadrupole_coupling_size_MHz": 0.194, "highest_NQR_line_MHz": 0.147}, "H17": {"Vzz_1e21_V_per_m2": 2.85, "asymmetry": 0.04, "isotope": "2H", "quadrupole_coupling_size_MHz": 0.197, "highest_NQR_line_MHz": 0.149}, "H18": {"Vzz_1e21_V_per_m2": 2.92, "asymmetry": 0.03, "isotope": "2H", "quadrupole_coupling_size_MHz": 0.202, "highest_NQR_line_MHz": 0.153}, "H19": {"Vzz_1e21_V_per_m2": 2.75, "asymmetry": 0.03, "isotope": "2H", "quadrupole_coupling_size_MHz": 0.19, "highest_NQR_line_MHz": 0.144}, "H20": {"Vzz_1e21_V_per_m2": 2.89, "asymmetry": 0.04, "isotope": "2H", "quadrupole_coupling_size_MHz": 0.2, "highest_NQR_line_MHz": 0.152}, "B": {"Vzz_1e21_V_per_m2": -1.09, "asymmetry": 0.95, "isotope": "11B", "quadrupole_coupling_size_MHz": 1.07, "highest_NQR_line_MHz": 0.61}, "C1": {"Vzz_1e21_V_per_m2": 4.81, "asymmetry": 0.15}, "C2": {"Vzz_1e21_V_per_m2": 4.96, "asymmetry": 0.17}, "C3": {"Vzz_1e21_V_per_m2": 0.63, "asymmetry": 0.49}, "C4": {"Vzz_1e21_V_per_m2": -0.52, "asymmetry": 0.23}, "C5": {"Vzz_1e21_V_per_m2": 0.54, "asymmetry": 0.57}, "C6": {"Vzz_1e21_V_per_m2": -0.66, "asymmetry": 0.29}, "O": {"Vzz_1e21_V_per_m2": -19.7, "asymmetry": 0.64, "isotope": "17O", "quadrupole_coupling_size_MHz": 12.2, "highest_NQR_line_MHz": 3.43}}}, "ground_state": {"method": "r²SCAN+rVV10", "program": "dft", "energy_above_hull_meV_per_atom": 168, "magnetic_order": "none"}, "notes_on_the_results": {"notes": ["By Löwdin's projections, Ga's p orbital along the axis of Vzz holds 0.58 electrons, and the two across it 0.35 each on average. These counts move charge from anions to cations, so they compare only between sites with like neighbours, and to about 0.03 electron. In our tests such counts followed large changes of a gradient, but not always those of about 10%.", "Where the asymmetry is near 1, Vzz's sign and axis say little.", "The remaining notes are on the crystal's structure and ground state.", "Its volume ends 10% smaller than in the measured structure from which it began. The calculation leaves out thermal and zero-point expansion."]}, "run_times": {"this_property": ["r²SCAN+rVV10 single point with electric field gradients (58 atoms, 90 k-points): 20 s on 16 vCPUs (AMD EPYC).", "r²SCAN+rVV10 single point (58 atoms, 90 k-points): 43 s on 16 vCPUs (AMD EPYC).", "Together these used 17 vCPU-minutes."]}}